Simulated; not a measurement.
{"formula": "YCo2Ge2", "space_group": "I4/mmm", "property": "surface energy and work function", "of": {"face": "(0 0 1)", "termination": "half a plane of Y, with Ge at 1.29 Å beneath it as cut"}, "method": {"name": "r²SCAN on a slab", "program": "dft", "known_error": "In our r²SCAN tests on four faces of Fe and Ni, work functions were 0.25 to 1.0 eV too low, and Fe's mean surface energy matched measurement; other magnets' are untested."}, "notes": ["Those differ slightly, which adds to the error of any difference between the runs, and can by itself fail a check.", "The slab was started in the crystal's magnetic order, and no other was tried at the face.", "The surface stress is rough: in our test on one face of a metal, it went from 0.8 to 1.9 N/m with the mesh and the thickness.", "The moments are sizes, for each element's outermost atoms, however deep those lie. Each is within a sphere whose radius is about 0.4 of its atom's shortest bond, so a change in that bond at the face changes the value by that alone.", "The cut leaves half of one plane on each side, and a face that ends in a whole plane can have very different values.", "The slab is bare and stoichiometric. A learned potential (PET-OMat) chose its cut and starting positions, from which r²SCAN relaxed it. A reconstruction may have been missed, and no other thickness was tried.", "The remaining notes are on the crystal's structure and ground state.", "r²SCAN can give a metal moments that are too large, or that the real one lacks, and can choose the wrong order."], "caution": "The crystal's structure or ground state is in some doubt; see the notes after the results.", "values": {"surface_energy_J_per_m2": 1.51, "work_function_eV": 2.86, "tensile_surface_stress_averaged_over_directions_N_per_m": 0.5, "outer_atoms_move_out_from_slab_middle_A": {"Y": -0.44}, "moment_within_spheres_of_topmost_atoms_μB": {"Co": 1.04}, "their_moment_within_spheres_in_the_crystal_μB": {"Co": 0.92}}, "structure": {"cell": {"a": 4.003, "c": 9.853}, "sites": [["Y", "2a", 0, 0, 0], ["Co", "4d", 0, 0.5, 0.25], ["Ge", "4e", 0, 0, 0.3694]], "relaxed_in": "r²SCAN", "starting_structure": "a calculated one from the Materials Project", "slab": {"atoms": 60, "thickness_A": 14.8, "surface_cell": {"a": 5.6, "b": 11.45, "gamma": 90.0}}}, "ground_state": {"method": "r²SCAN", "program": "dft", "energy_above_hull_meV_per_atom": 0, "magnetic_order": "antiferromagnetic"}, "notes_on_the_results": {"notes": ["The cut breaks 25.0 Y–Co (3.17 Å), 25.0 Y–Ge (3.08 to 3.14 Å) and 6.2 Ge–Ge (2.57 Å) bonds per nm², for the two new faces together.", "Another cut of this face gives 1.45 J/m², as the mean of its two sides.", "The remaining notes are on the crystal's structure and ground state.", "In its magnetic order, a distortion strains the crystal by up to 1.1%, which is averaged out in the structure that is given."]}, "run_times": {"this_property": ["The learned potential PET-OMat, first guess at the structure, which DFT may not use (10 atoms): 11 s on 4 vCPUs (AMD EPYC).", "The learned potential PET-OMat, screening and relaxations of candidate slabs, 3 runs (at most 96 atoms): from 39 s (1 face) to 2.7 min (12 faces) on 16 vCPUs, summing to 4.2 min.", "r²SCAN relaxation in a fixed cell, 4 runs (spin-polarised, cell with vacuum): from 1.8 min (30 atoms, 49 k-points, 4 steps) to 10 min (30 atoms, 35 k-points, 7 steps) on 16 vCPUs, summing to 23 min.", "r²SCAN single point (30 atoms, 100 k-points, spin-polarised, cell with vacuum): 15 min on 16 vCPUs (AMD EPYC).", "r²SCAN single point (60 atoms, 35 k-points, spin-polarised, cell with vacuum): 15 min on 32 vCPUs (AMD EPYC).", "r²SCAN single point, 2 runs (10 atoms, spin-polarised): 3.5 min (1,400 k-points) and 7.0 min (1,274 k-points) on 4 vCPUs (Intel Xeon).", "r²SCAN single point, 5 runs (spin-polarised): from 74 s (20 atoms, 700 k-points) to 4.3 min (60 atoms, 50 k-points, cell with vacuum) on 16 vCPUs (AMD EPYC), summing to 12 min.", "r²SCAN single point (30 atoms, 70 k-points, spin-polarised, cell with vacuum): 10 s on one H100 GPU.", "r²SCAN relaxation in a fixed cell (60 atoms, 20 k-points, spin-polarised, cell with vacuum, 6 steps): 1.7 h on 16 vCPUs (AMD EPYC).", "Together these used 51 vCPU-hours and 10 s of an H100.", "These runs were for 5 cuts of its faces together."]}}